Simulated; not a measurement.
{"formula": "LuTiO3", "space_group": "Cc", "property": "surface energy and band edges", "of": {"face": "(1 0 0)", "terminations": ["LuO2, with TiO at 0.30 Å beneath it as cut", "LuO3, with Ti at 0.25 Å beneath it as cut"]}, "method": {"name": "r²SCAN+U (U = 1.4 eV on Ti) on a slab", "program": "dft"}, "notes": ["The cut breaks 11.3 Lu–O (2.20 to 2.30 Å) and 5.7 Ti–O (2.16 to 2.20 Å) bonds per nm², for the two new faces together.", "The slab's two sides differ, so its energy and stress are their means, and any pair of numbers is in the order of the terminations.", "With a U, the d or f electrons at a face may have several states, and no other was sought.", "The slab is bare and stoichiometric. A learned potential (PET-OMat) chose its cut.", "The remaining notes are on the crystal's structure and ground state.", "r²SCAN+U can choose the wrong magnetic order, or give one to a crystal that really has none.", "A U can give moments to a compound with one d electron that really has none, as it does the metal SrVO₃, and VO₂, whose ions really pair."], "caution": "Some of these results are doubtful; see the notes after them.", "values": {"mean_surface_energy_J_per_m2": null, "ionisation_energy_eV": null, "electron_affinity_eV": null}, "structure": {"cell": {"a": 10.385, "b": 5.989, "c": 11.792, "beta": 90.39}, "sites": [["Lu", "4a", 0, 0.0035, 0], ["Lu", "4a", 0.1619, 0.4967, 0.4563], ["Lu", "4a", 0.328, 0.0053, 0.0021], ["Ti", "4a", 0.1852, 0.1874, 0.7325], ["Ti", "4a", 0.3307, 0.384, 0.2326], ["Ti", "4a", 0.4721, 0.1896, 0.7332], ["O", "4a", 0.0061, 0.0061, 0.7134], ["O", "4a", 0.0082, 0.347, 0.0707], ["O", "4a", 0.1553, 0.4873, 0.2599], ["O", "4a", 0.1634, 0.1467, 0.9023], ["O", "4a", 0.1647, 0.1937, 0.561], ["O", "4a", 0.317, 0.357, 0.0684], ["O", "4a", 0.3311, 0.0185, 0.2086], ["O", "4a", 0.346, 0.3199, 0.3925], ["O", "4a", 0.4795, 0.1804, 0.8968]], "relaxed_in": "r²SCAN+U (U = 1.4 eV on Ti)", "starting_structure": "a guess, made by putting other elements into another crystal's structure, and relaxing or resizing it with learned potentials", "slab": {"atoms": 90, "thickness_A": 15.6, "surface_cell": {"a": 5.99, "b": 11.79, "gamma": 90.0}}}, "ground_state": {"method": "r²SCAN+U", "program": "dft", "energy_above_hull_meV_per_atom": 10, "magnetic_order": "ferromagnetic", "kind_of_order_is_decided_in_this_method": false}, "notes_on_the_results": {"notes": ["Those differ slightly, which adds to the error of any difference between the runs, and can by itself fail a check.", "As cut, the slab has an electric field inside, from a polar cut or from charge that passes between its sides, and it wasn't relaxed. Another termination of this face needn't have one. Such a field tilts a slab's levels, and makes its energy depend on its thickness. So its figures are unreliable, and none is given as a value.", "The remaining notes are on the crystal's structure and ground state.", "Learned potentials relaxed some other structures of this formula and put them higher, and DFT didn't calculate them, so one may still be lower.", "The magnetic order is undecided, since the lowest states are too close to rank with confidence."], "on_the_method": {"known_error": "None applies, since it gives no value."}}, "run_times": {"this_property": ["The learned potential PET-OMat, first guess at the structure, which DFT may not use (30 atoms): 10 s on 4 vCPUs (AMD EPYC).", "The learned potential PET-OMat, screening and relaxations of candidate slabs, 9 runs: from 10 s (at most 96 atoms) to 7.4 min (at most 96 atoms, 11 faces) on 16 vCPUs (AMD EPYC), summing to 23 min.", "r²SCAN+U single point, 16 runs (spin-polarised): from 48 s (30 atoms, 75 k-points) to 30 min (180 atoms, 9 k-points, cell with vacuum) on 16 vCPUs (Intel Xeon), summing to 2.8 h.", "r²SCAN+U single point, 4 runs (spin-polarised, cell with vacuum): from 14 min (90 atoms, 50 k-points) to 2.7 h (180 atoms, 30 k-points) on 32 vCPUs (Intel Xeon), summing to 6.8 h.", "r²SCAN+U single point, 4 runs (spin-polarised, cell with vacuum): from 84 min to 2.6 h (both of those: 150 atoms, 15 k-points) on 32 vCPUs (Intel Xeon), summing to 8.3 h.", "r²SCAN+U single point (60 atoms, 25 k-points, spin-polarised, cell with vacuum): 54 min on 16 vCPUs (Intel Xeon).", "r²SCAN+U relaxation in a fixed cell, 5 runs (spin-polarised): from 4.8 min (30 atoms, 108 k-points, 6 steps) to 69 min (120 atoms, 6 k-points, cell with vacuum, 28 steps) on 16 vCPUs (Intel Xeon), summing to 2.2 h.", "r²SCAN+U relaxation in a fixed cell, 3 runs (spin-polarised, cell with vacuum): from 22 min (90 atoms, 8 k-points, 17 steps) to 45 min (180 atoms, 6 k-points, 9 steps) on 32 vCPUs (Intel Xeon), summing to 96 min.", "r²SCAN+U single point with band energies, 3 runs (spin-polarised): from 28 s (30 atoms, 24 k-points, bands at 1 k-point) to 17 min (180 atoms, 9 k-points, bands at 14 k-points, cell with vacuum) on 16 vCPUs, summing to 18 min.", "r²SCAN+U single point, out of memory (150 atoms, 50 k-points, spin-polarised, cell with vacuum): 31 s on 32 vCPUs (Intel Xeon).", "HSE06 single point with band energies (30 atoms, 24 k-points, bands at 3 k-points, spin-polarised): 2.2 min on 16 vCPUs (AMD EPYC).", "Together these used 643 vCPU-hours.", "These runs were for 8 cuts of its faces together."]}}